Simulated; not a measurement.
{"material": "amorphous SiO₂/largely crystalline HfO₂ with an oxide layer of 75% U and 25% Te", "family": "dipole layers between amorphous silica and largely crystalline hafnia", "design": {"dopant": "Te", "codopant": "U", "share": 75}, "added_cations_1e14_per_cm2": {"Te": 1.81, "U": 5.44}, "method": "Learned potentials made this structure. NEP89 quenched the two films, and PET-MAD relaxed them, and then, with every mass set to 25 u, melted the middle of the stack at 5000 K, held it at 3200 K for 4.5 ps, cooled it to 1400 K in 9 ps and then to 100 K, and relaxed it. r²SCAN at 500 eV (PAW, Γ point, dipole correction) then relaxed it for up to 12 steps, towards 0.12 eV/Å. Atoms tagged 0 stayed where the potentials put them, and those tagged 2 moved as one body. The undoped stacks' and crystalline oxides' values were calculated beforehand in the DFT code, with the same PAW files. A threshold shift is the vacuum step of a blank, which is the same stack with a layer of HfO₂, less this stack's.", "check_against_measurements": "This method missed its check: for six elements, differences between mean shifts were 0.32 V off, where 0.25 was allowed and predicting no change gives 0.44. That supports a large change's direction, and not its size. The other quantities are unchecked. No measured shift was compared for Te. No measured shift was compared for U.", "limits": "There is no silicon channel, gate metal or fixed charge, and the layer was put at the interface by hand. The potentials have no explicit long-range electrostatics. PET-MAD's energies favour large dipoles more than r²SCAN's do, so it probably exaggerates differences between layers. The slab's free faces can set its gap. The melt's height is fixed by an assumed volume for each oxide, which the added thickness mostly repeats.", "note": "This is one small glass. Its step scatters from glass to glass by 0.6 to 1.2 V, depending on the layer, so only the mean of many is a prediction. A state's shares are as the DFT code divides it among the atoms, and another division would give other shares.", "zero_of_the_shifts": "The blank only adds HfO₂ to HfO₂, which should shift nothing, yet its vacuum step lies 0.26 ± 0.05 V from that of the stack with no layer, for an unknown cause. So the zero of these shifts is unsure by about that much, and those from the blank were mostly more negative than the measured ones.", "threshold_shift_of_all_cells_V": {"mean": -0.305, "standard_error": 0.071, "cells": 121, "mean_from_the_stack_with_no_layer": -0.029}, "r2SCAN": {"vacuum_step_hafnia_less_silica_eV": -2.568, "slab_gap_eV": 1.158, "highest_filled_state_shares": {"O": 0.88, "Si": 0.02, "Hf": 0.0, "U": 0.08, "Te": 0.01}, "lowest_empty_state_shares": {"O": 0.13, "Si": 0.0, "Hf": 0.01, "U": 0.86, "Te": 0.0}, "threshold_shift_V": 0.182, "largest_force_left_eV_per_angstrom": 0.12, "dopants": {"Te": {"effective_coordination_number": 2.97, "oxygen_bond_angstrom": 1.882, "share_of_its_oxygens_on_Si": 0.33, "share_of_its_oxygens_on_Hf": 0.5}, "U": {"effective_coordination_number": 4.19, "oxygen_bond_angstrom": 1.986, "share_of_its_oxygens_on_Si": 0.13, "share_of_its_oxygens_on_Hf": 0.35}}, "Si_O_Si_bridges": 43, "oxygens_on_one_Si": 10, "O_O_bonds": 0}, "structure_from_the_learned_potentials": {"cell_angstrom": [10.5, 10.5, 30.0], "elements": "O Si Si Si O O O Si O O O Si Si O Si O Si Si Si O Si O O Si O O O Si Si O O O O O Si O O Si O O Si O O O O Si O O Si O O O O Si O Si O O O Si Si O O Si O O O O O O O O Hf O O Hf O O O O Hf O O Hf Hf O Hf O O O Hf O Hf O O O O O Hf O Hf O O O Hf O O Hf O O Hf Hf O O Hf O O O O Hf Hf O O O O Hf O Hf O O Hf O O O Hf O O O Hf O Hf O O Hf O U O O U O Te O O O O U O O O O O O Te O O U U O O O O U O O", "tags": "111000111110010001101110010110011100010110000011001010110000011100100001212122111212211222111112212121112212111121222211221111222212112222221121111111111111111111111111111111", "positions_angstrom": [[4.322, 2.203, 11.643], [5.256, 3.267, 10.817], [6.387, 7.356, 9.029], [1.159, 3.825, 5.812], [6.919, 7.622, 5.828], [6.469, 1.469, 6.05], [0.032, 4.27, 9.817], [0.79, 4.53, 11.258], [8.939, 4.487, 15.991], [5.248, 3.785, 15.334], [4.034, 9.83, 11.201], [8.874, 3.632, 6.138], [10.361, 4.846, 8.313], [7.059, 9.44, 14.409], [3.841, 4.795, 5.616], [1.033, 4.197, 7.399], [7.846, 0.888, 6.727], [7.054, 1.163, 9.736], [4.664, 9.822, 9.731], [4.77, 3.497, 5.217], [5.704, 6.092, 11.665], [9.818, 10.108, 12.526], [4.672, 7.038, 19.114], [8.081, 8.376, 6.712], [1.217, 0.791, 8.049], [6.648, 2.703, 10.181], [1.856, 8.238, 7.23], [8.398, 4.15, 17.461], [0.596, 10.416, 9.275], [8.982, 2.022, 6.431], [10.392, 9.069, 8.682], [5.606, 4.471, 11.816], [4.198, 6.696, 11.436], [10.239, 4.714, 12.439], [2.26, 1.358, 6.946], [3.602, 4.779, 7.215], [3.718, 9.927, 8.44], [9.363, 0.858, 11.606], [2.317, 4.683, 5.024], [7.861, 0.565, 10.991], [2.801, 2.207, 12.292], [7.567, 8.204, 8.271], [1.594, 2.268, 5.798], [10.159, 4.002, 5.186], [4.715, 6.122, 5.295], [6.066, 3.047, 6.1], [1.704, 5.897, 11.176], [5.481, 8.476, 9.681], [0.318, 7.854, 7.706], [0.245, 6.421, 8.479], [1.69, 9.743, 10.234], [8.157, 9.908, 6.171], [10.223, 0.904, 10.196], [4.162, 3.597, 8.158], [9.427, 2.218, 12.447], [2.721, 6.757, 12.096], [7.372, 3.883, 5.576], [3.384, 2.216, 7.759], [7.768, 0.681, 8.312], [3.17, 9.232, 7.063], [5.41, 7.195, 6.304], [4.224, 3.896, 9.712], [6.617, 6.366, 10.302], [2.484, 9.768, 11.617], [5.585, 6.609, 7.819], [2.811, 0.039, 6.17], [5.572, 0.604, 9.58], [9.612, 7.793, 6.585], [8.996, 4.578, 7.46], [4.389, 8.449, 6.372], [5.712, 3.369, 7.672], [2.861, 6.012, 13.57], [4.3, 0.077, 24.547], [6.989, 5.012, 17.557], [5.772, 0.078, 23.163], [3.303, 0.084, 20.839], [3.007, 8.835, 24.92], [8.292, 7.077, 22.968], [1.032, 8.871, 17.564], [9.446, 4.344, 18.759], [0.68, 1.716, 19.46], [8.296, 3.578, 22.969], [1.911, 5.3, 21.31], [4.3, 3.578, 24.55], [6.884, 5.331, 23.454], [1.934, 8.885, 21.235], [0.564, 5.414, 19.688], [5.767, 7.079, 23.16], [0.201, 1.828, 24.971], [0.2, 8.829, 24.973], [9.554, 3.585, 13.94], [9.715, 5.316, 21.174], [8.486, 3.671, 20.901], [7.177, 8.865, 21.255], [4.598, 3.49, 19.22], [3.047, 0.079, 22.962], [5.448, 8.827, 24.976], [0.406, 7.018, 14.422], [9.552, 3.578, 24.551], [4.678, 0.157, 19.234], [1.634, 5.332, 23.448], [1.891, 1.745, 21.219], [1.612, 3.597, 19.37], [7.634, 4.312, 13.846], [1.637, 1.83, 23.447], [0.516, 7.081, 23.158], [4.495, 0.185, 14.334], [6.887, 1.828, 23.456], [4.417, 5.297, 20.958], [2.048, 0.159, 19.182], [5.854, 1.855, 19.767], [8.519, 7.12, 20.879], [5.772, 3.579, 23.163], [0.315, 1.431, 17.374], [1.636, 8.83, 23.446], [0.521, 0.08, 23.157], [0.199, 5.33, 24.973], [5.445, 5.329, 24.976], [9.9, 7.106, 19.32], [3.226, 3.581, 20.769], [9.55, 7.079, 24.55], [8.298, 0.072, 22.97], [7.127, 5.367, 21.276], [4.251, 9.171, 16.843], [9.662, 2.037, 20.734], [8.548, 0.062, 20.862], [3.045, 3.58, 22.966], [9.555, 0.076, 24.549], [8.258, 5.331, 24.924], [8.261, 1.83, 24.925], [0.597, 8.738, 19.634], [3.005, 5.334, 24.919], [7.039, 3.513, 19.578], [7.173, 1.801, 21.381], [6.886, 8.829, 23.453], [3.04, 7.088, 22.964], [0.52, 3.581, 23.158], [3.008, 1.831, 24.919], [4.297, 7.08, 24.548], [5.449, 1.828, 24.976], [3.329, 7.017, 20.798], [6.777, 8.891, 17.527], [8.258, 8.828, 24.926], [5.938, 5.276, 19.467], [8.145, 2.498, 17.535], [9.326, 8.507, 13.843], [2.01, 9.755, 15.092], [1.818, 3.259, 11.565], [6.792, 5.64, 14.999], [5.551, 6.973, 15.731], [1.662, 5.84, 15.069], [3.206, 1.408, 16.594], [9.726, 9.506, 15.339], [3.128, 2.624, 13.841], [6.047, 0.957, 16.116], [5.878, 8.827, 19.271], [1.9, 6.976, 19.397], [2.185, 0.696, 12.344], [4.416, 1.83, 21.172], [9.984, 10.469, 19.398], [8.14, 7.05, 15.118], [4.469, 8.802, 20.933], [9.019, 1.017, 16.661], [7.124, 7.067, 19.42], [7.166, 0.197, 19.4], [5.709, 9.25, 15.636], [2.115, 10.319, 16.83], [9.68, 8.8, 21.182], [2.24, 8.316, 12.332], [8.855, 7.559, 12.421], [6.238, 6.582, 13.097], [4.741, 1.987, 14.961], [9.328, 1.815, 15.043], [0.883, 4.175, 14.788]]}, "structure_after_r2SCAN": {"cell_angstrom": [10.5, 10.5, 30.0], "elements": "O Si Si Si O O O Si O O O Si Si O Si O Si Si Si O Si O O Si O O O Si Si O O O O O Si O O Si O O Si O O O O Si O O Si O O O O Si O Si O O O Si Si O O Si O O O O O O O O Hf O O Hf O O O O Hf O O Hf Hf O Hf O O O Hf O Hf O O O O O Hf O Hf O O O Hf O O Hf O O Hf Hf O O Hf O O O O Hf Hf O O O O Hf O Hf O O Hf O O O Hf O O O Hf O Hf O O Hf O U O O U O Te O O O O U O O O O O O Te O O U U O O O O U O O", "tags": "111000111110010001101110010110011100010110000011001010110000011100100001212122111212211222111112212121112212111121222211221111222212112222221121111111111111111111111111111111", "positions_angstrom": [[4.374, 2.189, 11.64], [5.273, 3.274, 10.795], [6.392, 7.358, 9.011], [1.159, 3.825, 5.812], [6.919, 7.622, 5.828], [6.469, 1.469, 6.05], [0.039, 4.256, 9.811], [0.856, 4.532, 11.201], [8.987, 4.514, 15.796], [5.382, 3.76, 15.212], [4.038, 9.81, 11.192], [8.874, 3.632, 6.138], [10.361, 4.846, 8.313], [7.248, 9.408, 14.197], [3.841, 4.795, 5.616], [1.033, 4.197, 7.399], [7.846, 0.888, 6.727], [7.051, 1.168, 9.72], [4.673, 9.815, 9.719], [4.77, 3.497, 5.217], [5.742, 6.094, 11.616], [9.798, 10.091, 12.49], [4.764, 7.103, 18.861], [8.081, 8.376, 6.712], [1.217, 0.791, 8.049], [6.663, 2.713, 10.168], [1.856, 8.238, 7.23], [8.468, 4.149, 17.271], [0.602, 10.407, 9.256], [8.982, 2.022, 6.431], [10.392, 9.069, 8.682], [5.6, 4.48, 11.807], [4.247, 6.734, 11.452], [10.358, 4.737, 12.424], [2.26, 1.358, 6.946], [3.602, 4.779, 7.215], [3.718, 9.927, 8.44], [9.358, 0.839, 11.557], [2.317, 4.683, 5.024], [7.843, 0.567, 10.986], [2.833, 2.201, 12.249], [7.567, 8.204, 8.271], [1.594, 2.268, 5.798], [10.159, 4.002, 5.186], [4.715, 6.122, 5.295], [6.066, 3.047, 6.1], [1.776, 5.892, 11.088], [5.498, 8.476, 9.686], [0.318, 7.854, 7.706], [0.245, 6.421, 8.479], [1.685, 9.728, 10.232], [8.157, 9.908, 6.171], [10.216, 0.887, 10.164], [4.162, 3.597, 8.158], [9.462, 2.22, 12.355], [2.748, 6.746, 12.055], [7.372, 3.883, 5.576], [3.384, 2.216, 7.759], [7.768, 0.681, 8.312], [3.17, 9.232, 7.063], [5.41, 7.195, 6.304], [4.223, 3.897, 9.715], [6.645, 6.352, 10.266], [2.491, 9.758, 11.601], [5.585, 6.609, 7.819], [2.811, 0.039, 6.17], [5.567, 0.611, 9.586], [9.612, 7.793, 6.585], [8.996, 4.578, 7.46], [4.389, 8.449, 6.372], [5.712, 3.369, 7.672], [2.861, 5.952, 13.501], [4.423, 0.147, 24.273], [7.071, 5.034, 17.344], [5.895, 0.148, 22.888], [3.418, 0.166, 20.569], [3.13, 8.904, 24.645], [8.416, 7.146, 22.694], [1.229, 8.93, 17.338], [9.531, 4.379, 18.547], [0.781, 1.798, 19.201], [8.419, 3.647, 22.695], [2.024, 5.37, 21.04], [4.423, 3.647, 24.276], [7.007, 5.4, 23.179], [2.054, 8.955, 20.953], [0.669, 5.476, 19.434], [5.89, 7.148, 22.886], [0.324, 1.897, 24.696], [0.324, 8.898, 24.698], [9.606, 3.567, 13.833], [9.833, 5.389, 20.924], [8.607, 3.742, 20.633], [7.274, 8.932, 20.961], [4.689, 3.564, 18.955], [3.17, 0.148, 22.687], [5.571, 8.896, 24.701], [0.542, 6.923, 14.706], [9.675, 3.647, 24.276], [4.783, 0.231, 18.973], [1.757, 5.402, 23.174], [2.005, 1.818, 20.955], [1.715, 3.668, 19.104], [7.682, 4.295, 13.683], [1.76, 1.899, 23.172], [0.639, 7.151, 22.883], [4.689, 0.198, 14.061], [7.01, 1.897, 23.181], [4.524, 5.365, 20.711], [2.171, 0.263, 18.919], [5.962, 1.926, 19.49], [8.624, 7.186, 20.6], [5.895, 3.648, 22.889], [0.434, 1.492, 17.134], [1.759, 8.9, 23.171], [0.644, 0.149, 22.882], [0.322, 5.399, 24.698], [5.568, 5.399, 24.702], [10.002, 7.166, 19.055], [3.333, 3.649, 20.494], [9.673, 7.148, 24.275], [8.421, 0.141, 22.695], [7.248, 5.456, 21.005], [4.47, 9.218, 16.676], [9.768, 2.099, 20.484], [8.654, 0.136, 20.589], [3.168, 3.65, 22.691], [9.678, 0.145, 24.275], [8.382, 5.4, 24.649], [8.384, 1.9, 24.65], [0.702, 8.793, 19.364], [3.128, 5.404, 24.645], [7.122, 3.596, 19.36], [7.286, 1.849, 21.102], [7.009, 8.898, 23.179], [3.164, 7.157, 22.689], [0.643, 3.65, 22.883], [3.132, 1.901, 24.644], [4.42, 7.15, 24.274], [5.572, 1.897, 24.701], [3.435, 7.086, 20.527], [6.962, 8.965, 17.285], [8.382, 8.897, 24.652], [6.024, 5.352, 19.22], [8.232, 2.506, 17.371], [9.613, 8.463, 13.852], [2.214, 9.785, 14.893], [1.868, 3.251, 11.506], [6.902, 5.64, 14.865], [5.594, 6.992, 15.559], [1.814, 5.652, 15.071], [3.434, 1.439, 16.333], [9.913, 9.567, 15.31], [3.186, 2.634, 13.792], [6.226, 0.91, 15.848], [5.982, 8.899, 18.983], [2.004, 7.028, 19.134], [2.201, 0.699, 12.314], [4.535, 1.906, 20.9], [10.094, 10.535, 19.14], [8.193, 7.077, 15.072], [4.588, 8.875, 20.643], [9.119, 0.997, 16.522], [7.214, 7.141, 19.135], [7.263, 0.256, 19.124], [5.875, 9.204, 15.385], [2.292, 10.383, 16.613], [9.782, 8.865, 20.914], [2.236, 8.296, 12.326], [9.269, 7.424, 12.473], [6.363, 6.608, 13.011], [4.926, 1.983, 14.7], [9.324, 1.795, 14.907], [0.948, 4.052, 14.759]]}, "run_times": ["melt and quench of 2 cells with the learned potential PET-MAD, 64 runs (174 atoms): 2,227 to 6,177 s each on 4 vCPUs (AMD EPYC, Intel Xeon).", "r²SCAN relaxation, 127 runs (174 atoms): 573 to 6,241 s each on 16 vCPUs (AMD EPYC, Intel Xeon).", "HSE06 single point, 4 runs (174 atoms): 844 to 1,177 s each on 16 vCPUs (AMD EPYC)."]}